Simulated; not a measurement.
{"formula": "Y2Te3", "space_group": "R-3m", "property": "point defect", "of": {"defect": "interstitial Te"}, "method": {"name": "r²SCAN+rVV10 supercell at one k-point, searched from several starting structures in PBEsol, corrected for its size, and set against HSE06's band edges", "program": "VASP 6.6.1, with our DFT code for the band edges and the permittivity, and pydefect 0.10.1 for the correction"}, "notes": ["Charges from +4 to −2 were calculated, in a supercell of 50 atoms whose images lie 11.5 Å apart. There, at one mean-value k-point, away from Γ, VASP relaxed 30 defect structures with PBEsol, and then, with r²SCAN+rVV10, the best at each charge that the defect held. A relaxation stops, often at its first step in the second functional, once it is predicted to gain under 4 meV more in the first or 8 meV in the second, and that gain is counted. One that runs out of steps may have up to 50 meV left. The size correction (after Kumagai and Oba) uses a static permittivity of 7.7 to 17.2 by axis.", "Each charge's spin was chosen at a k-point that splits degenerate levels, and in PBEsol unless another came close there, so a higher one may be the true one. Only its likeliest places were calculated, so a lower one may have been missed. Only the nearest neighbours are listed, so longer bonds may be left out.", "The remaining notes are on the crystal's structure and ground state.", "The gap in r²SCAN+rVV10 is typically 20 to 30% too narrow, by our tests.", "With spin–orbit coupling a gap in r²SCAN+rVV10 is usually too narrow, so it needn't be nearer the real one than the gap without."], "caution": "Some of these results are doubtful; see the notes after them.", "values": {"stable_charges": null, "transition_levels": null, "formation_energy_with_fermi_level_at_valence_band_top_eV": null, "formation_energy_with_fermi_level_in_mid_gap_eV": null}, "structure": {"cell": {"a": 4.365, "c": 31.413}, "sites": [["Y", "6c", 0, 0, 0.3969], ["Te", "3a", 0, 0, 0], ["Te", "6c", 0, 0, 0.2196]], "relaxed_in": "r²SCAN+rVV10", "starting_structure": "a calculated one from the Alexandria database"}, "ground_state": {"method": "r²SCAN+rVV10", "program": "our DFT code", "energy_above_hull_meV_per_atom": 74, "magnetic_order": "none"}, "notes_on_the_results": {"notes": ["The band edges are HSE06's, by our DFT code, 1.5 eV apart. Aligned by the mean electrostatic potential, HSE06's valence-band top lies 0.20 eV below r²SCAN+rVV10's, and its conduction-band bottom 0.10 eV above r²SCAN+rVV10's, whose gap is 1.22 eV with the supercell's settings. These values leave out spin–orbit coupling, which narrows the ground state's gap by 0.21 eV. Unless it is said below, a deep level stays put while those edges move, so its depth changes by that edge's shift.", "The defect's levels aren't settled, since at a charge of +4 the whole cell rearranged. Started from the same rearrangement, the perfect supercell gains nothing that matters in PBEsol, so the rearrangement is the defect's own, and reaches too far for this cell.", "The study goes on without counting those runs of the defect, so none of the numbers below is settled. As the Fermi level rises through the gap, the defect's charge goes from +3 to +2, then +1, then 0, then −2. (+3/+2) lies 0.09 eV above the valence-band top and 1.42 eV below the conduction-band bottom. (+2/+1) lies 0.36 eV above the valence-band top and 1.15 eV below the conduction-band bottom. (+1/0) lies 0.57 eV above the valence-band top and 0.94 eV below the conduction-band bottom. (0/−2) isn't settled: at a charge of −1, not every starting structure settled in the search for a distortion that traps its hole. Whatever that state's energy, the charges 0 and −2 cross 1.41 eV above the valence-band top and 0.10 eV below the conduction-band bottom. The charge of 0 may not be stable at all, since the state at a charge of −1 may lie lower.", "At a charge of −2, it has 4 Y at 3.02 to 3.21 Å and 3 Te at 3.30 Å, and one Y atom has moved 1.7 Å away from it. At a charge of 0, it has 2 Y at 2.82 to 3.40 Å and 3 Te at 2.85 to 3.39 Å, and 2 Te atoms have moved 0.6 to 0.7 Å away from it. At a charge of +1, with one unpaired electron and 74% of the atoms' spin on four Te and one Y, it has 2 Te at 2.69 to 3.28 Å and 2 Y at 2.94 to 3.11 Å, and one Te atom has moved 1.5 Å away from it. At a charge of +2, it has 2 Y at 3.06 to 3.10 Å and 6 Te at 3.15 to 3.20 Å. At a charge of +3, with one unpaired electron and 65% of the atoms' spin on three Te, it has 6 Te at 3.00 to 3.23 Å and 2 Y at 3.33 to 3.40 Å.", "Formation energy, not settled: 2.30 eV with the Fermi level in mid-gap (1.28 eV at the valence-band top and 2.09 eV at the conduction-band bottom), under the conditions of growth that favour the defect most, with a chemical potential, counted from the element at 0 K, of −0.32 eV for Te, in equilibrium with solid YTe₂ from Alexandria. Under the conditions that favour it least, it costs 0.30 eV more.", "At a charge of +1 the defect can capture an electron from the conduction-band bottom, which frees 0.94 eV. Its luminescence isn't settled, since with the atoms held the charge of 0 came out below its relaxed state, so these numbers are only for information. The relaxation is −0.09 eV within the cell, and −0.02 eV with the correction for its size, which would put the emission's peak at 0.97 eV.", "At a charge of +4 at least one starting structure didn't settle, or rearranged the whole cell, and is left out. That near the valence-band top, and at so high a charge, (+3/+2) may not lie in the gap at all, given the error of the correction for the cell's size. Not every starting structure settled in the search for a distortion that traps a hole at a charge of −2, so a lower state at a charge of −1 may have been missed.", "These further numbers aren't settled. Another state at a charge of +4 isn't counted, since the whole cell rearranged. If it is counted, then by r²SCAN+rVV10's own states, at +4, +3, +2, +1, 0 and −2, (+4/+2) lies 0.27 eV above the valence-band top. At a charge of −1 the search for a trapped hole found one that is bound by 1.60 eV, but its atoms hadn't come to rest. With a calculated band mass of 0.65 free-electron masses, a hydrogen-like model would bind the hole at a charge of −1 by roughly 0.2 eV.", "The remaining notes are on the crystal's structure and ground state.", "The crystal lies 74 meV per atom above another structure of this formula, one from the Materials Project in space group Fddd."], "on_the_method": {"known_error": "This sort of defect wasn't checked systematically, but donors' levels deeper than 0.1 eV were 0.4 eV from measured ones on average, and anion vacancies' 0.6 eV; formation energies were 0.5 eV off for Schottky and Frenkel pairs, nearly all in halides, and a like calculation of neutral oxygen vacancies was 0.8 eV off."}}, "run_times": {"this_property": ["Our DFT code, r²SCAN single point, 2 runs (5 atoms): 5 s (64 k-points) and 9 s (338 k-points) on 4 vCPUs (Intel Xeon).", "Our DFT code, r²SCAN single point with band energies, 4 runs (5 atoms): from 7 s (64 k-points, bands at 19 k-points) to 9 s (64 k-points, bands at 49 k-points) on 4 vCPUs (Intel Xeon), summing to 31 s.", "Our DFT code, HSE06 single point with band energies (5 atoms, 100 k-points, bands at 4 k-points): 80 s on 16 vCPUs (Intel Xeon).", "Our DFT code, r²SCAN DFPT Γ-point phonons, permittivity and Born charges with their ground state (5 atoms, 100 k-points, 500-point k-mesh for the density and further k-points of its own for the field's response): 71 s on 16 vCPUs (Intel Xeon).", "pydefect, finite-size charge corrections, 35 runs: 2 to 3 s each on 4 vCPUs, summing to 80 s.", "Its runs, timed or not, include those on the perfect crystal, and any on an element, but not those behind its hull of competing phases."]}}